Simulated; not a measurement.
{"formula": "K3TmSi2O7", "space_group": "P6_3/mcm", "property": "effective masses", "method": {"name": "r²SCAN without spin–orbit coupling or phonons, as the bare bands' conductivity masses, averaged over each edge's carriers at 300 K", "program": "Our DFT code and BoltzTraP2 26.3.1", "known_error": "We have no test with 4f electrons in the core, and in our tests against HSE06 with spin–orbit coupling, r²SCAN's mean masses were 8% off for the electrons of 12 semiconductors and 13% off for the holes of nine, which were mostly too light."}, "notes": ["A carrier's mass is the harmonic mean over directions.", "The distance to the next band is the least at one k-point, among the states within 0.1 eV of the edge.", "Real 4f levels, which are left out, can lie within the gap, and then take the place of a band edge.", "The remaining notes are on the crystal's structure and ground state.", "Tm is calculated as trivalent, with its 4f electrons held in the core, so their moment and levels are left out. Its PAW file is pslibrary's, regenerated with an added f projector that was set by agreement with VASP.", "Tm's empty 4f level may really lie below the conduction band, and narrow the gap.", "The gap in r²SCAN is usually too narrow, unless a real 4f level lies inside it."], "structure": {"cell": {"a": 9.772, "c": 14.247}, "sites": [["K", "2b", 0, 0, 0], ["K", "4c", "1/3", "2/3", 0.25], ["K", "12k", 0.3321, 0, 0.0912], ["Tm", "2a", 0, 0, 0.25], ["Tm", "4d", "1/3", "2/3", 0], ["Si", "12k", 0.3423, 0, 0.6425], ["O", "6g", 0.5896, 0, 0.25], ["O", "12k", 0.1766, 0, 0.6488], ["O", "24l", 0.1565, 0.4786, 0.5907]], "relaxed_in": "r²SCAN", "starting_structure": "a measured one from the Crystallography Open Database"}, "values": {"electron_mass_mₑ": 0.57, "electron_masses_by_direction_mₑ": {"in the ab plane": 0.61, "along c": 0.51}, "electron_density_of_states_mass_mₑ": 0.57, "effective_density_of_conduction_states_at_300_K_per_cm3": 1.1e+19, "conduction_bottom_at": "Γ", "distance_to_the_next_conduction_band_eV": 0.55, "hole_mass_mₑ": 2.1, "hole_masses_by_direction_mₑ": {"in the ab plane": 1.5, "along c": 9.0}, "hole_density_of_states_mass_mₑ": 2.4, "effective_density_of_valence_states_at_300_K_per_cm3": 9.5e+19, "valence_top_at": "Γ", "distance_to_the_next_valence_band_eV": 0.0}, "ground_state": {"method": "r²SCAN", "program": "our DFT code", "energy_above_hull_meV_per_atom": 0, "magnetic_order_without_4f_moments": "none"}, "run_times": {"this_property": ["Our DFT code, r²SCAN single point with band energies, 6 runs (78 atoms, 18 k-points): from 22 s (bands at 10 k-points) to 5.6 min (bands at 320 k-points) on 16 vCPUs, summing to 14 min.", "BoltzTraP2, band interpolation and Boltzmann transport (78 atoms, 13 bands, 166 irreducible k-points): 9 s on 4 vCPUs (Intel Xeon).", "Together these used 3.7 vCPU-hours."]}}